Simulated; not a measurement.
{"what": "The passage of one Ni atom through monolayer 1T-PtSe₂ with one Pt vacancy.", "series": ["Metals through monolayer 1T-PtSe₂ with one Pt vacancy (the metal changes)", "Ni through openings in monolayer 1T-PtSe₂ (the opening changes)", "Ni through sheets with one metal vacancy (the sheet changes)"], "method": "Plane-wave PAW DFT in our DFT code, with a smooth cutoff about 570 eV, Gaussian smearing of 0.01 eV, a dipole correction and a search for lower electronic states at each minimum and top. Structures, and every value that names no other method, are from r²SCAN+rVV10 on Γ alone, at its own lattice constant. The values of HSE06+rVV10, rev-vdW-DF2, RPBE are single points at those structures, and not their own minima or saddles. HSE06's rVV10 has our DFT code's own fitted damping. RPBE has no dispersion. Each value under energies includes the change that r²SCAN+rVV10 gave on a Γ-centred 3×3 k-mesh. The periodic cell is neutral, with one guest, and the sheet free-standing, with no substrate, metal film or field. Energies are static, with no zero-point or thermal terms, and with collinear spin and no spin–orbit coupling.", "search": "The learned potential PET-MAD-S 1.6 proposed the structures: it dropped the atom on up to ten spots of each face (or of one, where they're alike) and put it at 16 random places in the sheet, all within 2.7 Å of the defect's middle, and relaxed 8 ways through, of which 1 had its minima relaxed in DFT. The minima and tops given here were then relaxed in r²SCAN+rVV10, with every atom free and the cell fixed, the tops by a climbing elastic band. The atom was also dropped into the widest channel, and straight over the potential's best landing, in r²SCAN+rVV10 itself. The path is the lowest over all those hops, which may be joined through copies by symmetry. Hops that looked far lower than the highest weren't climbed. No path was tried on which the atom stays behind in place of one of the sheet's, so a lower route may exist. In the empty opening one Se has moved into the Pt site. If no minimum had that Se back and the guest on that site, one was started so.", "lab_check": "The barriers are unchecked, as we found no measured one for a metal's passage through a known opening. Against related measurements, mostly on supported sheets or bulk crystals, r²SCAN+rVV10 missed two of our marks. Taking a top under the free atom's energy plus 0.3 eV as passable, it gave 4 of 5 reported outcomes (3 of them inferred with DFT's help), but not the only one that was blocked, Au at bilayer silica. For K on graphene it gave a binding 46% (0.46 eV) stronger, and a height just over 7% lower, than those on graphite, against marks of 25% and 7%. It met our marks on 6 bond lengths in graphene's holes (1.2% off on average; 4 are EXAFS fits of N-doped carbon powders) and on adatoms' sites and magnetism (5 of 6 right, but not Co's site).", "known_errors": "The search can miss a lower path or minimum. A second one, with other random starts and twice the effort, moved 5 of 58 random cases' barriers by over 0.1 eV: one down by 0.4 eV (53%), and four up by 8 to 14%. Another learned potential led DFT to a barrier over 0.1 eV lower in 2 of 27 (by 4 to 5%), and to such a deeper minimum in 1 of 28 (by 7% of its binding). Cells about twice as large moved 10 barriers by 0.05 eV on average (1.5% of their mean, but 45% of the smallest), and their binding energies by up to 7%, though the cases that depend most on the k-mesh weren't among them. In 4 cases VASP, on the same structures, differed by up to 0.02 eV in the barrier (at most 8%) and up to 0.13 eV in the binding energy (29% of that one).", "definitions": "A minimum counts if the guest has pulled none of the sheet's atoms from its place and lies within 3.5 Å of the defect's axis, or else only where no other was found. A landing is the lowest such one that an atom dropped from that side relaxed into, which can lie within the sheet, or at which the proposed paths stopped at over 1.8 Å from the middle on that side, if the way from there has the same top. A barrier is the path's top over that landing, so it leaves out the energy to get away again afterwards. The binding energy is the free atom's and the empty sheet's, less that of the deepest minimum that counts, which needn't lie on the path. A height is over the sheet's middle plane, as that lies about the atom. The solid metal is fcc Ni. Here the atoms also count as in their places if all are within 1 Å of their sites in the perfect lattice, though moves and changed bonds count from the rebuilt empty opening.", "doubts": ["Some of these results are doubtful; see the notes after them."], "empty_sheet": {"cell": "Se32Pt15", "unstrained_lattice_constant_A": 3.684, "faces_are_alike": false, "widest_straight_channel_radius_to_the_nuclei_A": 1.81, "cell_moment_muB": {"r²SCAN+rVV10": 0.0, "HSE06+rVV10": 0.0, "rev-vdW-DF2": 0.0, "RPBE": 0.0}, "highest_filled_and_lowest_empty_level_from_the_upper_vacuum_eV": {"r²SCAN+rVV10": [-5.44, -4.6], "HSE06+rVV10": [-5.63, -4.49]}, "about": "This is the lowest form that was found from starts near the plain cut. One whose atoms have hopped to other sites could be lower.", "largest_move_as_the_opening_relaxed_A": 2.25, "rebuilt": "Its lowest form that was found, which is used here, has moved one Se from a height of -1.3 to -0.2 Å."}, "free_atom_moment_muB": {"r²SCAN+rVV10": 2.0, "HSE06+rVV10": 2.0, "rev-vdW-DF2": 2.0, "RPBE": 2.0}, "outcome": "A trap lies on the path, out of which the atom has to climb about 1.1 eV in r²SCAN+rVV10, more than the barrier from above. A negative barrier means that those single points put the top's structure under the landing's, so that they show no barrier at that structure.", "energies": {"barrier_from_above_eV": {"r²SCAN+rVV10": 0.22, "HSE06+rVV10": -0.18, "rev-vdW-DF2": 0.16, "RPBE": 0.13}, "binding_energy_eV": {"r²SCAN+rVV10": 7.86, "HSE06+rVV10": 6.97, "rev-vdW-DF2": 7.38, "RPBE": 6.6}, "top_over_the_free_atom_eV": {"r²SCAN+rVV10": -4.29, "HSE06+rVV10": -3.7, "rev-vdW-DF2": -4.27, "RPBE": -3.51}, "deepest_minimum_over_the_solid_metal_eV": {"r²SCAN+rVV10": -3.02}, "top_over_the_solid_metal_eV": {"r²SCAN+rVV10": 0.56}}, "landing_from_above": {"height_A": 0.52, "nearest_neighbours_A": {"Se": [2.11, 2.3, 2.31], "Pt": [2.55, 2.55]}, "guest_hirshfeld_moment_muB": 0.0, "guest_bader_charge_e": 0.35, "sheet_bonds_opened": ["Se–Se from 2.60 to 3.32 Å", "Se–Se from 2.60 to 3.32 Å"], "largest_move_of_a_sheet_atom_A": 0.73, "cell_moment_muB": {"r²SCAN+rVV10": 0.0, "HSE06+rVV10": 0.0, "rev-vdW-DF2": 0.0, "RPBE": 0.0}, "highest_filled_and_lowest_empty_level_from_the_upper_vacuum_eV": {"r²SCAN+rVV10": [-5.4, -4.73], "HSE06+rVV10": [-5.59, -4.64]}}, "landing_from_below": {"height_A": -0.0, "nearest_neighbours_A": {"Se": [2.41, 2.41, 2.41, 2.41, 2.41, 2.41]}, "guest_hirshfeld_moment_muB": 0.0, "guest_bader_charge_e": 0.53, "sheet_bonds_opened": ["Se–Se from 2.60 to 3.28 Å", "Se–Se from 2.61 to 4.82 Å", "Se–Se from 2.68 to 3.53 Å", "Se–Se from 2.68 to 3.53 Å", "Se–Se from 2.60 to 3.28 Å"], "sheet_bonds_made": ["Pt–Se from 3.55 to 2.50 Å", "Pt–Se from 3.55 to 2.50 Å"], "largest_move_of_a_sheet_atom_A": 2.15, "cell_moment_muB": {"r²SCAN+rVV10": 0.0, "HSE06+rVV10": 0.0, "rev-vdW-DF2": 0.0, "RPBE": 0.0}, "highest_filled_and_lowest_empty_level_from_the_upper_vacuum_eV": {"r²SCAN+rVV10": [-5.85, -4.69], "HSE06+rVV10": [-6.04, -4.49]}}, "top_of_the_path": {"height_A": 1.13, "nearest_neighbours_A": {"Se": [2.17, 2.24, 2.25]}, "guest_hirshfeld_moment_muB": 0.26, "guest_bader_charge_e": 0.4, "sheet_bonds_opened": ["Se–Se from 2.61 to 3.63 Å", "Se–Se from 2.60 to 3.16 Å"], "largest_move_of_a_sheet_atom_A": 0.67, "cell_moment_muB": {"r²SCAN+rVV10": 0.0, "HSE06+rVV10": 2.0, "rev-vdW-DF2": 0.0, "RPBE": 0.0}, "highest_filled_and_lowest_empty_level_from_the_upper_vacuum_eV": {"r²SCAN+rVV10": [-5.25, -4.85], "HSE06+rVV10": [-5.42, -4.47]}, "energy_of_bending_the_sheet_alone_eV": 0.61}, "path": {"about": "From above to below, in r²SCAN+rVV10, without the finer mesh. Energies count from the landing from above, and the images' include the smearing's entropy.", "steps": [{"minimum_eV": 0.0, "height_A": 0.52, "nearest_neighbours_A": {"Se": [2.11, 2.3, 2.31], "Pt": [2.55, 2.55]}}, {"hop": "climbed", "top_eV": 0.08, "images_height_A": [0.52, 0.53, 0.59, 0.62, 0.79, 0.98, 1.26, 1.6, 1.72], "images_eV": [0.0, 0.08, -0.21, -0.45, -0.41, -0.43, -0.62, -0.88, -0.92], "images_cell_moment_muB": [0.0, 0.0, 0.0, 0.0, 0.0, 0.0, 2.0, 2.0, 2.0]}, {"minimum_eV": -0.92, "height_A": 1.72, "nearest_neighbours_A": {"Se": [2.29, 2.32, 2.32, 2.4]}}, {"hop": "climbed", "top_eV": 0.15, "images_height_A": [1.72, 1.63, 1.13, 0.64, 0.47, 0.43, 0.29, 0.11, -0.0], "images_eV": [-0.92, -0.46, 0.15, -0.01, -0.05, -0.28, -1.14, -2.39, -2.9], "images_cell_moment_muB": [2.0, 2.0, 0.0, 0.0, 0.0, 0.0, 0.0, 0.0, 0.0]}, {"minimum_eV": -2.9, "height_A": -0.0, "nearest_neighbours_A": {"Se": [2.41, 2.41, 2.41, 2.41, 2.41, 2.41]}}], "crosses_this_far_from_the_axis_A": 0.0}, "structures": {"about": "Cartesian positions in Å, from r²SCAN+rVV10, of the guest and of 24 of the sheet's atoms about its way.", "cell": [[14.737, 0.0, 0.0], [-7.368, 12.763, 0.0], [0.0, 0.0, 17.0]], "empty": ["Se 1.89 -1.15 1.36", "Se 0.00 -0.21 -0.15", "Pt -1.84 3.14 -0.05", "Se 0.00 2.02 1.21", "Se -1.96 1.08 -1.46", "Se -1.82 5.26 1.28", "Se -3.68 4.21 -1.35", "Pt 1.82 -3.24 0.06", "Pt 3.67 -0.04 -0.03", "Se 3.62 -2.17 -1.35", "Pt 1.84 3.14 -0.05", "Se 3.67 2.09 1.30", "Se 1.96 1.08 -1.46", "Se 1.82 5.26 1.28", "Se 0.00 4.22 -1.39", "Se -5.50 -1.11 1.29", "Se -3.75 -4.32 1.33", "Pt -3.67 -0.04 -0.03", "Se -1.89 -1.15 1.36", "Se -3.62 -2.17 -1.35", "Se -3.67 2.09 1.30", "Se -5.51 1.01 -1.34", "Pt -1.82 -3.24 0.06", "Se 0.00 -4.28 1.34"], "landing_from_above": ["Ni 0.00 -1.61 0.50", "Se 2.02 -1.15 1.51", "Se 0.00 0.01 -0.85", "Pt -1.87 3.14 -0.20", "Se 0.00 1.88 0.86", "Se -2.22 1.14 -1.64", "Se -1.79 5.18 1.23", "Se -3.75 4.26 -1.39", "Pt 1.92 -3.27 0.25", "Pt 3.71 -0.03 -0.03", "Se 3.63 -2.21 -1.25", "Pt 1.87 3.14 -0.20", "Se 3.66 2.12 1.25", "Se 2.22 1.14 -1.64", "Se 1.79 5.18 1.23", "Se 0.00 4.23 -1.51", "Se -5.49 -1.11 1.34", "Se -3.87 -4.42 1.45", "Pt -3.71 -0.03 -0.03", "Se -2.02 -1.15 1.51", "Se -3.63 -2.21 -1.25", "Se -3.67 2.12 1.25", "Se -5.56 1.03 -1.34", "Pt -1.92 -3.27 0.25", "Se 0.00 -4.27 1.49"], "landing_from_below": ["Ni 0.00 0.00 0.00", "Se 1.76 -1.02 1.28", "Se 0.00 -2.04 -1.28", "Pt -1.83 3.17 0.00", "Se 0.00 2.04 1.28", "Se -1.76 1.02 -1.28", "Se -1.84 5.31 1.32", "Se -3.67 4.24 -1.32", "Pt 1.83 -3.17 0.00", "Pt 3.66 0.00 0.00", "Se 3.68 -2.12 -1.33", "Pt 1.83 3.17 0.00", "Se 3.68 2.12 1.33", "Se 1.76 1.02 -1.28", "Se 1.84 5.31 1.32", "Se 0.00 4.24 -1.33", "Se -5.51 -1.06 1.32", "Se -3.68 -4.25 1.32", "Pt -3.66 0.00 0.00", "Se -1.76 -1.02 1.28", "Se -3.68 -2.12 -1.33", "Se -3.68 2.12 1.33", "Se -5.51 1.06 -1.32", "Pt -1.83 -3.17 0.00", "Se 0.00 -4.25 1.33"], "top_of_the_path": ["Ni -0.95 0.55 1.14", "Se 1.91 -1.19 1.24", "Se 0.13 -0.42 -0.48", "Pt -1.84 3.20 0.05", "Se 0.02 2.52 1.66", "Se -1.92 1.08 -1.36", "Se -1.86 5.34 1.31", "Se -3.68 4.18 -1.36", "Pt 1.88 -3.29 -0.01", "Pt 3.69 -0.04 -0.08", "Se 3.65 -2.18 -1.41", "Pt 1.83 3.16 0.02", "Se 3.70 2.07 1.30", "Se 1.89 1.11 -1.40", "Se 1.86 5.30 1.28", "Se -0.01 4.21 -1.31", "Se -5.55 -1.11 1.30", "Se -3.76 -4.35 1.32", "Pt -3.69 -0.06 0.04", "Se -2.10 -1.33 1.58", "Se -3.62 -2.16 -1.32", "Se -3.68 2.10 1.37", "Se -5.49 1.02 -1.35", "Pt -1.85 -3.28 0.07", "Se 0.04 -4.31 1.29"]}, "notes_on_the_results": {"doubts": ["The finer k-mesh moved r²SCAN+rVV10's binding energy from 7.41 to 7.86 eV, so it probably depends on the cell's size too.", "The finer k-mesh moved r²SCAN+rVV10's barrier from 0.16 to 0.22 eV, so it probably depends on the cell's size too."]}, "run_times": ["relaxation with r²SCAN+rVV10 in our DFT code (3 atoms): 9 s on 8 vCPUs (AMD EPYC).", "starting structures, relaxed by the learned potential PET-MAD-S 1.6 (47 atoms): 36 s on 4 vCPUs (AMD EPYC).", "r²SCAN+rVV10 relaxations in our DFT code, with searches for lower electronic states, 38 runs (47 to 48 atoms): 65 to 1,484 s each on 16 vCPUs (AMD EPYC, Intel Xeon).", "a search for resting places and paths, by the learned potential PET-MAD-S 1.6 (48 atoms): 626 s on 8 vCPUs (AMD EPYC).", "r²SCAN+rVV10 climbing elastic band in our DFT code, with a search for lower electronic states at its top, 2 runs (48 atoms): 1,700 to 1,777 s each on 16 vCPUs (AMD EPYC).", "single points in our DFT code, with searches for lower electronic states, by r²SCAN+rVV10, rev-vdW-DF2, RPBE, 5 runs (1 to 48 atoms): 377 to 1,088 s each on 16 vCPUs (AMD EPYC).", "HSE06+rVV10 single point in our DFT code, started from r²SCAN+rVV10's, with searches for lower electronic states, 3 runs (1 to 48 atoms): 28 to 75 s each on one H200.", "HSE06+rVV10 single point in our DFT code, started from r²SCAN+rVV10's, with searches for lower electronic states, 2 runs (48 atoms): 52 to 89 s each on one H100.", "single points in our DFT code, with searches for lower electronic states, by r²SCAN+rVV10 (47 atoms): 282 s on 16 vCPUs (Intel Xeon).", "r²SCAN+rVV10 relaxation of the solid metal in our DFT code (1 atoms): 24 s on 8 vCPUs (AMD EPYC)."]}